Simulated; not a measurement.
{"material": "amorphous SiO₂/largely crystalline HfO₂ with an oxide layer of 50% Ce and 50% Te", "family": "dipole layers between amorphous silica and largely crystalline hafnia", "design": {"dopant": "Ce", "codopant": "Te", "share": 50}, "added_cations_1e14_per_cm2": {"Ce": 3.63, "Te": 3.63}, "method": "Learned potentials made this structure. NEP89 quenched the two films, and PET-MAD relaxed them, and then, with every mass set to 25 u, melted the middle of the stack at 5000 K, held it at 3200 K for 4.5 ps, cooled it to 1400 K in 9 ps and then to 100 K, and relaxed it. r²SCAN at 500 eV (PAW, Γ point, dipole correction) then relaxed it for up to 12 steps, towards 0.12 eV/Å. Atoms tagged 0 stayed where the potentials put them, and those tagged 2 moved as one body. The undoped stacks' and crystalline oxides' values were calculated beforehand in the DFT code, with the same PAW files. A threshold shift is the vacuum step of a blank, which is the same stack with a layer of HfO₂, less this stack's.", "check_against_measurements": "This method missed its check: for six elements, differences between mean shifts were 0.32 V off, where 0.25 was allowed and predicting no change gives 0.44. That supports a large change's direction, and not its size. The other quantities are unchecked. No measured shift was compared for Ce. No measured shift was compared for Te.", "limits": "There is no silicon channel, gate metal or fixed charge, and the layer was put at the interface by hand. The potentials have no explicit long-range electrostatics. PET-MAD's energies favour large dipoles more than r²SCAN's do, so it probably exaggerates differences between layers. The slab's free faces can set its gap. The melt's height is fixed by an assumed volume for each oxide, which the added thickness mostly repeats.", "note": "This is one small glass. Its step scatters from glass to glass by 0.6 to 1.2 V, depending on the layer, so only the mean of many is a prediction. A state's shares are as the DFT code divides it among the atoms, and another division would give other shares.", "zero_of_the_shifts": "The blank only adds HfO₂ to HfO₂, which should shift nothing, yet its vacuum step lies 0.26 ± 0.05 V from that of the stack with no layer, for an unknown cause. So the zero of these shifts is unsure by about that much, and those from the blank were mostly more negative than the measured ones.", "threshold_shift_of_all_cells_V": {"mean": -0.607, "standard_error": 0.07, "cells": 121, "mean_from_the_stack_with_no_layer": -0.352}, "r2SCAN": {"vacuum_step_hafnia_less_silica_eV": -1.1, "slab_gap_eV": 0.751, "highest_filled_state_shares": {"Si": 0.0, "O": 0.95, "Hf": 0.05, "Te": 0.01, "Ce": 0.0}, "lowest_empty_state_shares": {"Si": 0.0, "O": 0.03, "Hf": 0.0, "Te": 0.0, "Ce": 0.97}, "threshold_shift_V": -0.427, "largest_force_left_eV_per_angstrom": 0.074, "dopants": {"Ce": {"effective_coordination_number": 4.88, "oxygen_bond_angstrom": 2.207, "share_of_its_oxygens_on_Si": 0.4, "share_of_its_oxygens_on_Hf": 0.55}, "Te": {"effective_coordination_number": 3.12, "oxygen_bond_angstrom": 1.921, "share_of_its_oxygens_on_Si": 0.0, "share_of_its_oxygens_on_Hf": 0.85}}, "Si_O_Si_bridges": 41, "oxygens_on_one_Si": 14, "O_O_bonds": 0}, "structure_from_the_learned_potentials": {"cell_angstrom": [10.5, 10.5, 30.0], "elements": "Si Si O O Si O Si O Si Si O O O O O O Si O O Si O O Si O O O O O Si O O O O Si O O Si Si O O Si O Si Si O O Si Si O O O O O O Si O O O O O O O Si O O Si O Si Si O O Si O O O Hf Hf O Hf Hf O Hf Hf O O O O O O Hf O O O O O O O O O Hf Hf O O O Hf Hf O O O Hf O O O O Hf O Hf O O Hf Hf O Hf Hf Hf Hf O O O O O Hf O Hf O O O O O Hf O O O Hf O Te Ce Te O O O O Ce Te O O O O Ce O Te O Ce O O O O O", "tags": "101011110001111000100001101100000001100111100011101010011100011000010001112212221112122122111221222121121112122221211122121121211122221121211122111111111111111111111111", "positions_angstrom": [[0.764, 2.47, 12.416], [3.743, 7.962, 6.313], [9.754, 4.343, 17.962], [6.683, 7.696, 8.208], [9.327, 7.551, 12.307], [1.265, 7.824, 9.646], [10.217, 0.464, 14.547], [2.654, 5.579, 9.377], [7.82, 4.75, 7.366], [2.595, 2.684, 7.642], [5.491, 1.182, 6.479], [4.314, 1.806, 10.386], [6.612, 4.111, 12.24], [8.978, 0.277, 13.546], [1.776, 8.954, 18.286], [7.615, 5.301, 8.884], [2.109, 6.927, 8.622], [10.08, 1.79, 8.478], [6.153, 6.392, 10.716], [6.416, 6.373, 9.092], [4.412, 10.348, 8.441], [3.906, 3.559, 7.961], [4.159, 0.345, 6.905], [0.462, 9.526, 14.865], [4.262, 4.327, 17.525], [9.396, 4.462, 7.202], [4.514, 2.4, 15.493], [5.534, 10.012, 10.714], [6.806, 7.455, 6.596], [1.114, 6.364, 7.49], [6.284, 1.548, 8.975], [2.072, 2.208, 9.078], [2.573, 7.153, 5.46], [4.028, 4.717, 9.082], [5.128, 5.672, 8.429], [8.618, 3.909, 14.297], [10.256, 8.453, 9.66], [6.64, 1.864, 7.41], [7.368, 5.939, 6.34], [0.487, 4.014, 12.954], [2.712, 1.658, 10.491], [0.728, 1.503, 13.716], [1.268, 8.615, 13.771], [9.496, 8.738, 6.668], [3.752, 9.564, 6.012], [1.523, 3.654, 6.969], [10.301, 5.523, 16.917], [9.729, 1.029, 9.985], [4.482, 4.382, 10.593], [0.493, 5.216, 5.273], [7.964, 8.294, 12.693], [6.892, 3.44, 7.133], [2.265, 2.605, 11.771], [9.544, 8.254, 8.229], [1.056, 6.641, 5.898], [9.374, 7.524, 10.663], [10.409, 10.039, 9.908], [10.418, 1.979, 11.133], [3.296, 7.754, 7.877], [2.926, 1.389, 6.751], [8.011, 1.134, 7.012], [0.184, 8.408, 12.569], [9.901, 4.798, 13.976], [10.473, 7.84, 5.715], [5.292, 7.533, 5.98], [9.605, 1.288, 6.984], [10.063, 10.273, 6.603], [5.165, 0.646, 9.643], [0.107, 3.94, 6.265], [7.954, 8.522, 6.126], [10.096, 2.412, 5.876], [5.556, 5.126, 11.617], [9.802, 1.137, 15.951], [6.04, 0.507, 16.784], [1.93, 4.061, 22.91], [8.649, 0.56, 24.292], [5.004, 0.045, 15.038], [4.648, 7.565, 22.717], [3.403, 0.562, 24.302], [6.064, 2.311, 23.192], [0.216, 5.027, 15.389], [7.488, 4.944, 17.17], [3.778, 9.346, 11.79], [9.9, 4.064, 22.706], [1.097, 2.783, 21.02], [9.899, 0.563, 22.71], [4.699, 2.315, 24.668], [7.06, 0.891, 18.96], [4.648, 0.566, 22.714], [0.816, 5.812, 23.192], [1.758, 4.576, 19.214], [10.282, 7.866, 19.781], [4.657, 9.32, 18.885], [9.897, 7.563, 22.707], [1.929, 7.564, 22.912], [8.059, 9.533, 16.746], [9.947, 2.314, 24.666], [7.507, 9.313, 24.716], [7.506, 5.808, 24.721], [1.715, 6.739, 19.482], [6.063, 9.312, 23.194], [5.2, 8.748, 15.956], [2.547, 0.089, 10.785], [2.256, 2.312, 24.727], [7.276, 4.167, 20.692], [6.255, 9.007, 17.555], [9.464, 0.163, 18.734], [2.257, 9.312, 24.727], [3.195, 1.478, 17.785], [3.401, 7.562, 24.304], [7.178, 0.562, 22.9], [4.649, 4.069, 22.716], [1.928, 0.562, 22.914], [0.772, 5.755, 21.097], [0.816, 2.312, 23.196], [6.583, 2.268, 21.16], [8.171, 1.01, 17.144], [6.146, 5.901, 21.087], [9.948, 9.308, 24.666], [8.652, 7.558, 24.293], [8.116, 0.908, 20.629], [7.505, 2.309, 24.715], [4.7, 7.383, 20.52], [8.252, 7.725, 20.862], [0.815, 9.311, 23.195], [10.371, 4.183, 20.07], [7.179, 4.062, 22.902], [1.834, 7.085, 14.019], [5.187, 9.644, 13.232], [6.089, 6.712, 17.697], [7.175, 7.56, 22.908], [3.401, 4.062, 24.303], [9.947, 5.809, 24.663], [8.652, 4.059, 24.291], [7.92, 8.181, 18.859], [3.002, 0.336, 15.355], [4.698, 5.813, 24.678], [8.737, 5.523, 20.486], [2.255, 5.812, 24.723], [2.823, 3.969, 20.82], [2.852, 8.437, 20.595], [8.898, 2.772, 20.295], [4.7, 9.314, 24.673], [6.061, 5.81, 23.199], [6.642, 4.207, 18.851], [4.404, 6.105, 16.94], [2.544, 5.912, 12.38], [9.674, 8.797, 18.136], [6.229, 8.64, 20.981], [4.557, 5.5, 12.877], [6.2, 5.094, 15.661], [6.427, 1.25, 14.015], [5.258, 2.426, 18.303], [2.722, 2.042, 16.046], [3.341, 5.897, 20.904], [8.879, 6.311, 16.701], [2.516, 9.457, 13.262], [7.366, 2.893, 16.7], [7.314, 10.31, 12.352], [4.18, 2.815, 20.012], [2.894, 9.95, 19.372], [3.679, 6.812, 18.612], [6.52, 3.397, 14.315], [8.254, 0.732, 10.571], [8.658, 9.565, 21.161], [9.551, 6.127, 13.084], [0.923, 6.439, 17.607], [3.358, 7.468, 11.388]]}, "structure_after_r2SCAN": {"cell_angstrom": [10.5, 10.5, 30.0], "elements": "Si Si O O Si O Si O Si Si O O O O O O Si O O Si O O Si O O O O O Si O O O O Si O O Si Si O O Si O Si Si O O Si Si O O O O O O Si O O O O O O O Si O O Si O Si Si O O Si O O O Hf Hf O Hf Hf O Hf Hf O O O O O O Hf O O O O O O O O O Hf Hf O O O Hf Hf O O O Hf O O O O Hf O Hf O O Hf Hf O Hf Hf Hf Hf O O O O O Hf O Hf O O O O O Hf O O O Hf O Te Ce Te O O O O Ce Te O O O O Ce O Te O Ce O O O O O", "tags": "101011110001111000100001101100000001100111100011101010011100011000010001112212221112122122111221222121121112122221211122121121211122221121211122111111111111111111111111", "positions_angstrom": [[0.832, 2.57, 12.35], [3.743, 7.962, 6.313], [9.88, 4.688, 17.81], [6.683, 7.696, 8.208], [9.416, 7.698, 12.325], [1.272, 7.826, 9.652], [10.316, 0.644, 14.488], [2.663, 5.591, 9.387], [7.82, 4.75, 7.366], [2.595, 2.684, 7.642], [5.491, 1.182, 6.479], [4.345, 1.793, 10.392], [6.64, 4.18, 12.184], [9.091, 0.468, 13.475], [1.922, 9.376, 18.043], [7.615, 5.301, 8.884], [2.109, 6.927, 8.622], [10.08, 1.79, 8.478], [6.134, 6.437, 10.707], [6.416, 6.373, 9.092], [4.412, 10.348, 8.441], [3.906, 3.559, 7.961], [4.159, 0.345, 6.905], [0.511, 9.689, 14.844], [4.443, 4.672, 17.333], [9.396, 4.462, 7.202], [4.515, 2.672, 15.243], [5.582, 10.006, 10.695], [6.806, 7.455, 6.596], [1.114, 6.364, 7.49], [6.284, 1.548, 8.975], [2.072, 2.208, 9.078], [2.573, 7.153, 5.46], [4.028, 4.717, 9.082], [5.128, 5.672, 8.429], [8.708, 4.08, 14.25], [10.276, 8.497, 9.644], [6.64, 1.864, 7.41], [7.368, 5.939, 6.34], [0.554, 4.115, 12.871], [2.742, 1.685, 10.48], [0.872, 1.62, 13.653], [1.339, 8.772, 13.782], [9.496, 8.738, 6.668], [3.752, 9.564, 6.012], [1.523, 3.654, 6.969], [10.45, 5.825, 16.744], [9.77, 1.062, 9.977], [4.499, 4.378, 10.582], [0.493, 5.216, 5.273], [8.083, 8.435, 12.787], [6.892, 3.44, 7.133], [2.327, 2.695, 11.712], [9.544, 8.254, 8.229], [1.056, 6.641, 5.898], [9.386, 7.637, 10.69], [10.456, 10.078, 9.891], [10.465, 2.036, 11.103], [3.296, 7.754, 7.877], [2.926, 1.389, 6.751], [8.011, 1.134, 7.012], [0.306, 8.529, 12.541], [10.005, 4.922, 13.912], [10.473, 7.84, 5.715], [5.292, 7.533, 5.98], [9.605, 1.288, 6.984], [10.063, 10.273, 6.603], [5.185, 0.631, 9.633], [0.107, 3.94, 6.265], [7.954, 8.522, 6.126], [10.096, 2.412, 5.876], [5.546, 5.163, 11.586], [9.947, 1.409, 15.853], [6.08, 0.849, 16.7], [2.091, 4.462, 22.699], [8.811, 0.961, 24.081], [5.045, 0.297, 14.987], [4.81, 7.967, 22.506], [3.564, 0.963, 24.091], [6.225, 2.712, 22.98], [0.387, 5.181, 15.275], [7.624, 5.305, 16.985], [3.837, 9.44, 11.808], [10.062, 4.465, 22.495], [1.268, 3.16, 20.832], [10.061, 0.964, 22.499], [4.86, 2.716, 24.457], [7.216, 1.228, 18.81], [4.81, 0.967, 22.503], [0.978, 6.213, 22.981], [1.921, 4.945, 19.017], [10.47, 8.263, 19.579], [4.776, 9.721, 18.737], [10.059, 7.964, 22.496], [2.09, 7.965, 22.701], [8.13, 9.907, 16.548], [10.108, 2.716, 24.455], [7.668, 9.714, 24.505], [7.668, 6.209, 24.51], [1.876, 7.101, 19.27], [6.225, 9.713, 22.983], [5.321, 9.027, 15.887], [2.553, 0.129, 10.824], [2.418, 2.713, 24.516], [7.458, 4.562, 20.507], [6.408, 9.348, 17.466], [9.62, 0.513, 18.561], [2.419, 9.714, 24.515], [3.315, 1.89, 17.68], [3.563, 7.963, 24.092], [7.34, 0.963, 22.689], [4.81, 4.47, 22.505], [2.09, 0.963, 22.702], [0.956, 6.133, 20.888], [0.977, 2.713, 22.984], [6.742, 2.664, 20.942], [8.28, 1.34, 16.997], [6.337, 6.312, 20.875], [10.109, 9.709, 24.455], [8.814, 7.96, 24.082], [8.282, 1.285, 20.482], [7.667, 2.711, 24.504], [4.849, 7.775, 20.333], [8.418, 8.092, 20.68], [0.976, 9.712, 22.984], [10.535, 4.544, 19.886], [7.34, 4.463, 22.69], [1.897, 7.234, 14.042], [5.245, 9.856, 13.201], [6.262, 7.03, 17.531], [7.337, 7.961, 22.697], [3.563, 4.463, 24.092], [10.109, 6.21, 24.452], [8.813, 4.46, 24.08], [8.107, 8.542, 18.668], [3.051, 0.573, 15.376], [4.86, 6.214, 24.467], [8.923, 5.902, 20.278], [2.417, 6.214, 24.512], [2.974, 4.364, 20.644], [2.964, 8.807, 20.367], [9.072, 3.136, 20.121], [4.862, 9.716, 24.461], [6.223, 6.211, 22.988], [6.802, 4.546, 18.681], [4.575, 6.448, 16.753], [2.533, 6.044, 12.416], [9.862, 9.175, 17.958], [6.378, 9.034, 20.758], [4.54, 5.536, 12.842], [6.336, 5.404, 15.483], [6.551, 1.412, 14.0], [5.416, 2.773, 18.196], [2.782, 2.318, 15.939], [3.523, 6.28, 20.7], [9.042, 6.601, 16.438], [2.626, 9.578, 13.324], [7.439, 3.209, 16.562], [7.368, 10.439, 12.372], [4.317, 3.165, 19.884], [3.005, 10.334, 19.179], [3.838, 7.182, 18.386], [6.571, 3.582, 14.281], [8.292, 0.788, 10.544], [8.816, 9.928, 20.981], [9.7, 6.255, 13.027], [1.05, 6.784, 17.41], [3.398, 7.554, 11.421]]}, "run_times": ["melt and quench of 2 cells with the learned potential PET-MAD, 64 runs (168 atoms): 3,313 to 7,117 s each on 4 vCPUs (AMD EPYC).", "r²SCAN relaxation, 127 runs (168 atoms): 425 to 18,325 s each on 16 vCPUs (AMD EPYC, Intel Xeon).", "HSE06 single point, 4 runs (168 atoms): 764 to 3,109 s each on 16 vCPUs (AMD EPYC, Intel Xeon)."]}